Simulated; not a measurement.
{"title": "A matched pair for the selective deposition of Mo: MoO₂(acac)₂, with SiMe₂(NMe₂)₂ as the inhibitor, on Mo(110) and on Al₂O₃", "precursor": "MoO₂(acac)₂ [bis(acetylacetonato)dioxomolybdenum]", "inhibitor": "SiMe₂(NMe₂)₂ [bis(dimethylamino)dimethylsilane]", "co-reactant": "H₂ [hydrogen]", "series": ["Selective deposition: MoO₂(acac)₂ [bis(acetylacetonato)dioxomolybdenum], after each inhibitor, on two surfaces. The first is bare Mo(110), and the second is amorphous Al₂O₃ with 7.2 OH per nm²"], "method": "Plane-wave PAW DFT, on periodic slabs. Learned potentials quenched any glass and proposed the poses and paths, and r²SCAN+rVV10 refined the lowest, so it gives the structures, bond lengths and charges. The other functionals' energies are single points on those structures, with hybrids only where the slab has a gap. A lower pose or path may exist, and only a few sorts of first reaction were searched. On a layer those were up to three sorts at what is left of the surface, and one attack on the inhibitor.", "known_errors": "Such calculations failed our test of whether they predict a measured selectivity. A kinetic rule, which we fixed beforehand, turned their energies into a call of growth on one surface, on the other, or with no selectivity. It was right for 22 of 50 published cases (44%), where always saying “no selectivity” is right for 25. Of the 25 selective cases it got 6 and had 3 backwards, and it called 9 of the other 25 selective. Where all the functionals agreed it was right for 19 of 38. On 24 further cases it got 11, as does that same guess. This tests the slabs, the energies and that rule together, and says nothing of any one energy's accuracy. The simpler comparisons of rates that are given here weren't tested themselves, and neither they nor the methods' agreement should be read as a forecast of whether or where a film grows. Each surface is one small, ideal patch, which is taken to stay as it is. A rate is that of the most reactive site that was found, however scarce, so a face with few such sites can seem as reactive as one with many. Steps, grain boundaries, dirt, later reactions, the precursor's decomposition in the gas and the growth of nuclei are left out, so a ratio of first steps' rates isn't a film's selectivity. This method's transition states missed our check against measurements: r²SCAN+rVV10 put 18 of 19, mostly of small molecules on silicon and metals, lower against the gas than experiments do, and was off by 0.38 eV on average (76% of their mean size, or 3.7 decades in a rate at 250 °C), and rev-vdW-DF2 by 0.30 eV (59%). A second check judged r²SCAN+rVV10's mean errors by pass marks that we fixed beforehand. Its measurements are mostly of small molecules, and its desorptions mostly of weakly bound ones, near 200 K. The 55 free-energy barriers to desorption from metals were 22% off, mostly too high, which passes, but is no better than guessing one value for all (rev-vdW-DF2 was 30% off, mostly too low, and misses). Without Au and Ag r²SCAN+rVV10's error is 32%, which would miss. The 31 on bare oxides and graphite were 18% off, which passes (rev-vdW-DF2 was 29% off, and misses). The 20 prefactors of desorption were 1.5 decades off, mostly too high, which only just passes, but is no better than guessing one value for all. The 16 free-energy barriers to a first reaction on metals were 26% off, mostly too low, which misses (rev-vdW-DF2 was 26% off, mostly too low, and misses). The 14 free-energy barriers to a layer's decomposition on metals were 51% off, mostly too high, which misses, and is no better than guessing one value for all (rev-vdW-DF2 was 50% off, and misses). The worst was four times too high, in a perfect layer that left its fragments no free site, and 3 more layers gave no value. The 10 chances that a precursor reacts at a collision were 4.2 decades off, too high in 8, which misses, and is no better than guessing one value for all (rev-vdW-DF2 was 4.0 decades off, too high in 8, and misses). About half of those references are our estimates from the dose that saturates a face, whereas the calculation is for its best site. The 12 chances that H₂ or CH₄ reacts at a collision with a metal were 1.6 decades off, too high in 12, which passes (rev-vdW-DF2 was 1.0 decades off, too high in 10, and passes). The 43 full layers' densities were 27% off, which misses. On metals the outcome was right for 42 of 43 molecules that react on heating, and 18 of 27 that leave whole, which misses. Another 5 of its slowest cases hadn't ended. No rate was checked for a precursor of Mo, Ru or Hf, on a native oxide, or for any precursor on a layer. The Al₂O₃ slab isn't in its lowest form. The values here count from the slab as it was prepared, unless they say otherwise.", "definitions": "Energies are electronic ones, in eV, with no zero-point term. A binding energy, a top and a reaction energy count from the surface and the molecule apart, and are negative where they lie lower. A reaction's top is its highest saddle, or what stands in for one, and its products may lie higher still. Its barrier is that top above the whole molecule's bound state, as it's given. No barrier was searched between that state and the gas or a path's start, so the desorption barrier is taken as the binding's size. A reaction's values are those of the site where its path was followed, and its product may lie lower at another. A table of the fastest reaction's rates takes each method's own fastest at each temperature. But on a layer each reaction's way in from the gas was followed too, and gives the top where it's the harder step. A layer's loss counts from the intact layer, with any co-reactant apart. It's that of one of the better-held molecules, so a weaker one may go sooner, and the last ones later. A method that has no value for it is given r²SCAN+rVV10's in the fates. Those and the uptakes are a freshly dosed layer's, before any co-reactant. A star marks what is bound to the surface, and ·H a molecule or ligand that has taken up a hydrogen.", "rates": {"about": "Rates are by transition-state theory, from each named method's energies on r²SCAN+rVV10's structures, with a value for each temperature. The spread is the range of the methods' logarithms. rev-vdW-DF2 and optB88-vdW are close kin, so their agreement shows little. Gases are ideal, with their translation, rigid rotation, symmetry number and spin. Calculated vibrations are r²SCAN+rVV10's harmonic ones, of the whole molecule and of the surface's light atoms that it engages. A small imaginary one counts as real, and any under 50 cm⁻¹ is raised to that. Estimated vibrations come from a rule of ours, which turns a gas's rigid motions into soft vibrations and is fitted to calculated ones, so their prefactors are only typical ones. On 919 calculated states, most of them outside that fit, it misses the free energy's thermal part by 12% on average (about 13-fold in a rate at 280 °C), and by far more with bulky ligands, so it's shifted to match a like calculated state where there is one. For a bulky precursor that is bonded or reacting on an insulator's layer, that shift instead comes from fits of ours to how tightly its structure is held, made on about 4,000 calculated states. With each face left out in turn, they miss those states' thermal part by 5% on average (about threefold in a rate at 250 °C). They're less sure in the most crowded states, and at a top that is no saddle. On a conductor's layer the same fits are used, and are less sure, since they were made on insulators. They're corrected there by half of their mean miss on the clean face, for that precursor or else for others. Every site is taken to cover 0.2 nm², to match the calculated one, to ignore its neighbours and to trap each molecule that strikes it while it's empty. Desorption follows from that by detailed balance. “At once” marks a constant over kT/h, about 10¹³ s⁻¹, where this theory fails and no spread is given. A reaction's rate is how fast an unreacted site is converted for good, if that were its only reaction. A product can fall back until its by-product leaves, or until a further step uses it up, which is assumed to take a second. Only the time that a site spends unreacted is counted, unless a reaction's note says otherwise, so a rate can exceed that step's. A layer's group that leaves as a molecule counts as lost only once it's in the gas. An H atom that splits off an arriving molecule on a metal is assumed not to return. The rate includes the wait for a molecule, so it can't exceed the collisions, and methods that all reach that limit may still differ on the barrier. Tunnelling, other conformers and a weakly bound molecule's free gliding are left out, so the spread isn't the whole error. These are single steps on an ideal face, and not rates of growth.", "celsius": [150, 250, 350], "pressures_Pa": {"precursor": 10, "inhibitor": 100, "co-reactant": 100}}, "surfaces": {"Mo(110)": {"is": "bare Mo(110)", "work_function_eV": {"r²SCAN+rVV10": 4.75}}, "Al₂O₃": {"is": "amorphous Al₂O₃ with 7.2 OH per nm²", "note": "This is one patch of 1.1 nm² of one glass, whose sites differ from each other and from other patches'.", "slab's_band_edges_from_the_vacuum_eV": {"r²SCAN+rVV10": {"highest_filled": -6.72, "lowest_empty": -2.13}, "HSE06-D3(BJ)": {"highest_filled": -7.6, "lowest_empty": -1.92}}}}, "precursor_on_the_clean_surfaces": {"Mo(110)": {"cell": "1.54 nm², 88 atoms before the gas, 3×3 k-points and 540 eV", "doubts": ["Some of these results are doubtful; see the notes after them."], "whole_molecule": {"held_by": "3 bonds between its Mo and the face's Mo, 7 bonds between its O and the face's Mo and 4 bonds between its C and the face's Mo", "shortest_distances_Å": {"its Mo to the face's Mo": 2.65, "its O to the face's Mo": 2.0, "its C to the face's Mo": 2.25}, "its_most_stretched_bond": "Mo–O, by 22%", "bader_charge_of_the_bound_molecule_e": -2.66, "binding_energy_eV": {"r²SCAN+rVV10": -6.31, "rev-vdW-DF2": -5.73, "optB88-vdW": -5.69, "spread": "0.62 eV (10%)"}, "vibrations": "calculated", "desorption": {"log10_prefactor_per_second_at_250_C": 22.5, "log10_rate_constant_per_second": {"r²SCAN+rVV10": [-52.9, -38.5, -28.7], "rev-vdW-DF2": [-46.1, -32.9, -24.1], "optB88-vdW": [-45.5, -32.5, -23.7], "spread": [7.4, 6.0, 5.0]}}}, "fastest_reaction_by_r²SCAN+rVV10_at_250_C": {"equation": "MoO₂(acac)₂ → C₁₀H₁₃MoO₆* + H*, by C–H scission", "doubts": ["Some of these results are doubtful; see the notes after them."], "sort": "scission of one of its C–H bonds", "lengths_at_its_top_Å": {"C–H, parting": 1.47}, "bader_charge_of_the_gas's_atoms_at_its_end_e": -3.12, "reaction_energy_eV": {"r²SCAN+rVV10": -7.45, "rev-vdW-DF2": -6.67, "optB88-vdW": -6.62, "spread": "0.83 eV (11%)"}, "vibrations": "calculated", "notes_on_the_results": {"doubts": ["Its reaction energy is that of a lower form of the product, to which no way was calculated."]}}, "other_reactions": [{"equation": "MoO₂(acac)₂ → MoO(acac)₂* + O*", "doubts": ["Some of these results are doubtful; see the notes after them."], "r²SCAN+rVV10": {"reaction_energy_eV": -7.48}, "notes_on_the_results": {"doubts": ["Another proposed path, which might be lower, came to nothing in DFT.", "Its top has no imaginary vibration among the atoms that were moved, so it's very flat, or needs more of the face to move.", "One of its bonds parts where no saddle was located, so its saddle is that of another stage.", "In its product's settled form a further bond (Mo–O) is 33% longer than in the gas, and so has all but parted.", "Its reaction energy is that of a lower form of the product, to which no way was calculated."]}}], "notes_on_the_results": {"doubts": ["The bound molecule has a bond far longer than in the gas (Mo–O, by 22%), so it's only loosely called whole.", "One of its paths starts from a minimum at about -6.7 eV in r²SCAN+rVV10, which lies below the bound molecule but wasn't counted as whole. A molecule that settles there is held more firmly, and may face higher barriers, than is given."]}}, "Al₂O₃": {"cell": "2.22 nm², 222 atoms before the gas, 1×1 k-points and 540 eV", "doubts": ["Some of these results are doubtful; see the notes after them."], "whole_molecule": {"held_by": "1 bond between its O and the face's Al and 1 hydrogen bond between its O and the face's H", "shortest_distances_Å": {"its O to the face's Al": 1.89, "its O to the face's H": 2.28}, "its_most_stretched_bond": "Mo–O, by 3%", "bader_charge_of_the_bound_molecule_e": -0.01, "binding_energy_eV": {"r²SCAN+rVV10": -2.11, "rev-vdW-DF2": -1.88, "optB88-vdW": -2.26, "HSE06-D3(BJ)": -2.2, "ωB97M-V": -2.09, "spread": "0.38 eV (18%)"}, "vibrations": "calculated", "desorption": {"log10_prefactor_per_second_at_250_C": 20.7, "log10_rate_constant_per_second": {"r²SCAN+rVV10": [-3.1, 1.5, 4.6], "rev-vdW-DF2": [-0.3, 3.7, 6.4], "optB88-vdW": [-4.9, 0.0, 3.3], "HSE06-D3(BJ)": [-4.1, 0.6, 3.8], "ωB97M-V": [-2.9, 1.6, 4.7], "spread": [4.6, 3.7, 3.1]}}}, "fastest_reaction_by_r²SCAN+rVV10_at_250_C": {"equation": "O–H* + MoO₂(acac)₂ → O–MoO₂(acac)* + Hacac", "doubts": ["Its top is the highest structure on the lowest way through all that DFT's search calculated, and may be no true saddle.", "Some of these results are doubtful; see the notes after them."], "sort": "exchange of its acac with the face's O–H", "lengths_at_its_top_Å": {"O–H, parting": 0.98, "H–O, forming": 1.65, "Mo–O, forming": 2.08}, "the_same_with_the_product_settled_to_a_lower_form_which_the_rates_do_not_use_eV": {"r²SCAN+rVV10": -0.96, "rev-vdW-DF2": -0.89, "optB88-vdW": -1.06, "HSE06-D3(BJ)": -1.16, "ωB97M-V": -0.93, "spread": "0.27 eV (28%)"}, "vibrations": "calculated", "log10_prefactor_per_second_at_250_C": 12.7, "notes_on_the_results": {"doubts": ["An approximate top stands in for its transition state, so its rate is rough."]}}, "other_reactions": [{"equation": "O–H* + MoO₂(acac)₂ → O–MoO(OH)(acac)₂*", "doubts": ["Some of these results are doubtful; see the notes after them."], "r²SCAN+rVV10": {"reaction_energy_eV": -1.29}, "notes_on_the_results": {"doubts": ["Its top is a constrained structure, and no saddle.", "At 250 °C its product mostly falls back."]}}, {"equation": "MoO₂(acac)₂ → MoO₂(acac)* + acac* (one of its paths)", "doubts": ["Some of these results are doubtful; see the notes after them."], "r²SCAN+rVV10": {"reaction_energy_eV": -0.62}, "notes_on_the_results": {"doubts": ["It rises to its products, with no saddle.", "At 250 °C its product mostly falls back.", "Another proposed path, which might be lower, came to nothing in DFT."]}}, {"equation": "MoO₂(acac)₂ → MoO₂(acac)* + acac* (one of its paths)", "r²SCAN+rVV10": {"reaction_energy_eV": -1.23}, "notes_on_the_results": {"doubts": ["No path was found."]}}], "notes_on_the_results": {"doubts": ["One of the face's protons moved to, or well towards, another atom under the bound molecule. The binding includes that, and no barrier to it was searched for.", "D3's coefficients for Mo switch near these structures, by a step of about 0.12 eV for each such atom, so HSE06-D3(BJ)'s values are less sure."]}}}, "inhibitor_on_the_clean_surfaces": {"Mo(110)": {"cell": "1.12 nm², 64 atoms before the gas, 3×3 k-points and 510 eV", "doubts": ["Some of these results are doubtful; see the notes after them."], "whole_molecule": {"held_by": "2 bonds between its N and the face's Mo, 2 bonds between its Si and the face's Mo and 2 bonds between its C and the face's Mo", "shortest_distances_Å": {"its N to the face's Mo": 2.25, "its Si to the face's Mo": 2.76, "its C to the face's Mo": 2.63}, "its_most_stretched_bond": "Si–N, by 16%", "bader_charge_of_the_bound_molecule_e": -0.75, "binding_energy_eV": {"r²SCAN+rVV10": -1.84, "rev-vdW-DF2": -1.55, "optB88-vdW": -1.46, "spread": "0.38 eV (21%)"}, "vibrations": "calculated", "desorption": {"log10_prefactor_per_second_at_250_C": 21.4, "log10_rate_constant_per_second": {"r²SCAN+rVV10": [-0.8, 3.5, 6.3], "rev-vdW-DF2": [2.6, 6.2, 8.7], "optB88-vdW": [3.7, 7.1, 9.4], "spread": [4.5, 3.6, 3.1]}}}, "fastest_reaction_by_r²SCAN+rVV10_at_250_C": {"equation": "SiMe₂(NMe₂)₂ → C₆H₁₇N₂Si* + H*, by C–H scission", "doubts": ["Some of these results are doubtful; see the notes after them."], "sort": "scission of one of its C–H bonds", "lengths_at_its_top_Å": {"C–H, parting": 1.44}, "bader_charge_of_the_gas's_atoms_at_its_end_e": -1.15, "reaction_energy_eV": {"r²SCAN+rVV10": -2.79, "rev-vdW-DF2": -2.43, "optB88-vdW": -2.37, "spread": "0.42 eV (15%)"}, "vibrations": "calculated and estimated", "log10_prefactor_per_second_at_250_C": 13.2, "notes_on_the_results": {"doubts": ["Its reaction energy is that of a lower form of the product, to which no way was calculated."]}}, "other_reactions": [{"equation": "SiMe₂(NMe₂)₂ → SiMe₂(NMe₂)* + NMe₂*", "doubts": ["Some of these results are doubtful; see the notes after them."], "r²SCAN+rVV10": {"reaction_energy_eV": -2.49}, "notes_on_the_results": {"doubts": ["On its path the molecule comes near its periodic image, so the values include that contact."]}}], "notes_on_the_results": {"doubts": ["The bound molecule comes within 3.0 Å of its periodic image, so its energy includes that contact."]}}, "Al₂O₃": {"cell": "1.11 nm², 111 atoms before the gas, 1×1 k-points and 540 eV", "whole_molecule": {"held_by": "1 bond between its N and the face's Al and 1 hydrogen bond between its N and the face's H", "shortest_distances_Å": {"its N to the face's Al": 2.14, "its N to the face's H": 1.72}, "its_most_stretched_bond": "Si–N, by 6%", "bader_charge_of_the_bound_molecule_e": 0.06, "binding_energy_eV": {"r²SCAN+rVV10": -1.41, "rev-vdW-DF2": -1.26, "optB88-vdW": -1.57, "HSE06-D3(BJ)": -1.4, "ωB97M-V": -1.52, "spread": "0.31 eV (22%)"}, "vibrations": "calculated", "desorption": {"log10_prefactor_per_second_at_250_C": 21.1, "log10_rate_constant_per_second": {"r²SCAN+rVV10": [6.0, 8.9, 10.8], "rev-vdW-DF2": [7.7, 10.3, 12.0], "optB88-vdW": [4.1, 7.4, 9.6], "HSE06-D3(BJ)": [6.1, 9.0, 10.9], "ωB97M-V": [4.6, 7.8, 9.9], "spread": [3.6, 2.9, 2.4]}}}, "fastest_reaction_by_r²SCAN+rVV10_at_250_C": {"equation": "O–H* + SiMe₂(NMe₂)₂ → O–SiMe₂(NMe₂)* + HNMe₂", "sort": "exchange of its NMe₂ with the face's O–H", "lengths_at_its_top_Å": {"O–H, parting": 1.28, "H–N, forming": 1.19, "Si–O, forming": 2.71}, "desorption_barrier_of_the_by_product_eV": {"r²SCAN+rVV10": 0.49, "rev-vdW-DF2": 0.39, "optB88-vdW": 0.53, "HSE06-D3(BJ)": 0.47, "ωB97M-V": 0.49, "spread": "0.14 eV (29%)"}, "vibrations": "calculated", "log10_prefactor_per_second_at_250_C": 11.7}, "other_reactions": [{"equation": "SiMe₂(NMe₂)₂ → SiMe₂(NMe₂)* + NMe₂*, with one of the face's OH pulled off it and onto the Si in the product's settled form, so that the unit has no bond to the face", "doubts": ["Some of these results are doubtful; see the notes after them."], "r²SCAN+rVV10": {"reaction_energy_eV": -1.44}, "notes_on_the_results": {"doubts": ["One of its bonds parts where no saddle was located, so its saddle is that of another stage.", "Its product is a neutral SiC₄H₁₃NO with no bond to the face, which could desorb. That wasn't calculated, so its rate isn't that of anything's staying, and leaves out any escape before that product falls back.", "Its reaction energy is that of a lower form of the product, to which no way was calculated."]}}]}}, "inhibitor_layers": {"Mo(110)": {"form": "a layer of SiC₆H₁₇N₂ from SiMe₂(NMe₂)₂, held by C–Mo and N–Mo bonds (SiMe₂(NMe₂)₂ → SiC₆H₁₇N₂* + ½ H₂)", "doubts": ["Some of these results are doubtful; see the notes after them."], "molecules_in_the_cell": 3, "molecules_per_nm2": 2.0, "height_Å": 5.6, "bonds_to_the_face": {"C–Mo": {"for_each_molecule": 2.3, "mean_Å": 2.39}, "N–Mo": {"for_each_molecule": 1.7, "mean_Å": 2.5}}, "share_of_the_face_hidden_from_above": 0.94, "widest_opening_from_above_Å": 1.3, "widest_opening_with_one_missing_Å": 5.2, "energy_of_adding_the_first_eV": {"r²SCAN+rVV10": -2.08, "rev-vdW-DF2": -1.85, "optB88-vdW": -1.8, "spread": "0.28 eV (13%)"}, "loss_by_heat": {"equation": "C₆H₁₇N₂Si* → CH₂* + C₅H₁₅N₂Si*", "doubts": ["Only the scission of one of each molecule's Si–C bonds was searched. Its other bonds may part far sooner.", "Some of these results are doubtful; see the notes after them."], "reaction_energy_eV": {"r²SCAN+rVV10": -0.36, "rev-vdW-DF2": -0.3, "optB88-vdW": -0.18, "spread": "0.18 eV (50%)"}, "vibrations": "calculated and estimated", "log10_rate_of_crossing_its_top_per_molecule_per_second": {"r²SCAN+rVV10": [10.2, 10.7, 11.1], "rev-vdW-DF2": [10.7, 11.1, 11.4], "optB88-vdW": [9.7, 10.3, 10.7], "spread": [1.0, 0.8, 0.7]}, "notes_on_the_results": {"doubts": ["By r²SCAN+rVV10 at 250 °C its product mostly falls back, so its rate of crossing is an upper limit on its decomposing by this path.", "In C₆H₁₇N₂Si* → CH₂* + C₅H₁₅N₂Si* nothing was followed to the gas. Its products lie where the path ended, which may be far above their lowest places. So the molecule may decompose nearly as fast as it crosses that top."]}}, "notes_on_the_results": {"doubts": ["The program warned of the cell with 4 molecules (density in vacuum)."]}}, "Al₂O₃": {"form": "a layer of SiC₄H₁₂N from SiMe₂(NMe₂)₂, held by Si–O bonds, in place of some of the face's H (SiMe₂(NMe₂)₂ + H* → SiC₄H₁₂N* + C₂H₇N)", "molecules_in_the_cell": 2, "molecules_per_nm2": 1.8, "height_Å": 3.6, "bonds_to_the_face": {"Si–O": {"for_each_molecule": 1.0, "mean_Å": 1.65}}, "hydrogen_bonds": {"the face's O–H to its N": {"for_each_molecule": 1.0, "mean_Å": 2.12}}, "share_of_the_face_hidden_from_above": 0.73, "widest_opening_from_above_Å": 3.0, "widest_opening_with_one_missing_Å": 7.0, "face's_protons_left_in_the_cell": {"O–H": 6}, "energy_of_adding_the_first_eV": {"r²SCAN+rVV10": -1.49, "rev-vdW-DF2": -1.36, "optB88-vdW": -1.55, "HSE06-D3(BJ)": -1.55, "ωB97M-V": -1.46, "spread": "0.19 eV (13%)"}, "loss_by_heat": {"equation": "C₄H₁₂NOSi* + H* → C₄H₁₃NOSi", "doubts": ["Some of these results are doubtful; see the notes after them."], "note": "In r²SCAN+rVV10 its top is crossed far faster than this, and the rate is set by the escape of what leaves.", "reaction_energy_with_the_by_product_adsorbed_eV": {"r²SCAN+rVV10": 0.38, "rev-vdW-DF2": 0.32, "optB88-vdW": 0.3, "HSE06-D3(BJ)": 0.41, "ωB97M-V": 0.39, "spread": "0.11 eV (29%)"}, "reaction_energy_with_the_by_product_in_the_gas_eV": {"r²SCAN+rVV10": 1.76, "rev-vdW-DF2": 1.56, "optB88-vdW": 1.81, "HSE06-D3(BJ)": 1.86, "ωB97M-V": 1.78, "spread": "0.30 eV (17%)"}, "vibrations": "calculated", "log10_rate_per_molecule_per_second": {"r²SCAN+rVV10": [-0.3, 3.5, 6.0], "rev-vdW-DF2": [2.1, 5.4, 7.7], "optB88-vdW": [-0.9, 3.0, 5.6], "HSE06-D3(BJ)": [-1.5, 2.5, 5.2], "ωB97M-V": [-0.5, 3.3, 5.9], "spread": [3.6, 2.9, 2.5]}, "notes_on_the_results": {"doubts": ["The layer is crowded, in that its weakest molecule gains 0.3 eV less than a lone one in r²SCAN+rVV10. Any one molecule's loss can relieve that, so a fast loss may only thin the layer."]}}, "loss_by_H₂": {"equation": "C₄H₁₂NOSi* + H₂ → C₄H₁₃NOSi + H*", "doubts": ["Where a top has no imaginary vibration, its softest one is taken as the reaction's.", "Some of these results are doubtful; see the notes after them."], "reaction_energy_with_the_by_product_in_the_gas_eV": {"r²SCAN+rVV10": 2.37, "rev-vdW-DF2": 2.23, "optB88-vdW": 2.53, "HSE06-D3(BJ)": 2.31, "ωB97M-V": 2.36, "spread": "0.30 eV (13%)"}, "vibrations": "calculated", "log10_rate_per_molecule_per_second": {"r²SCAN+rVV10": [-19.6, -15.1, -12.2], "rev-vdW-DF2": [-19.4, -15.1, -12.1], "optB88-vdW": [-20.8, -15.6, -12.5], "HSE06-D3(BJ)": [-18.8, -14.5, -11.6], "ωB97M-V": [-19.1, -14.6, -11.7], "spread": [2.0, 1.1, 0.9]}, "notes_on_the_results": {"doubts": ["Its top has no imaginary vibration among the atoms that were moved, so it's very flat, or needs more of the face to move.", "The layer is crowded, in that its weakest molecule gains 0.3 eV less than a lone one in r²SCAN+rVV10. Any one molecule's loss can relieve that, so a fast loss may only thin the layer."]}}}}, "precursor_on_a_full_layer": {"Mo(110)": {"note": "These take the layer as given, though r²SCAN+rVV10 doesn't show it to stay at 150 or 250 or 350 °C.", "cell": "1.54 nm², with 166 atoms in the slab and its layer, 2×2 k-points and a cutoff of 540 eV", "doubts": ["Some of these results are doubtful; see the notes after them."], "whole_molecule": {"held_by": "the charge that it has traded with the surface, with no bond or hydrogen bond, going by distances", "shortest_distances_Å": {"its Mo to an inhibitor's H": 3.05}, "height_of_its_Mo_above_the_undisturbed_layer's_highest_heavy_atom_Å": 0.8, "bader_charge_of_the_bound_molecule_e": -0.6, "binding_energy_eV": {"r²SCAN+rVV10": -1.22, "rev-vdW-DF2": -1.04, "optB88-vdW": -1.37, "spread": "0.33 eV (27%)"}, "vibrations": "estimated", "desorption": {"log10_prefactor_per_second_at_250_C": 18.6, "log10_rate_constant_per_second": {"r²SCAN+rVV10": [5.3, 7.9, 9.6], "rev-vdW-DF2": [7.5, 9.6, 11.1], "optB88-vdW": [3.5, 6.4, 8.4], "spread": [4.0, 3.2, 2.7]}}}, "fastest_reaction_by_r²SCAN+rVV10_at_250_C": {"equation": "MoO₂(acac)₂ → C₁₀H₁₃MoO₆* + H*, by C–H scission", "doubts": ["Some of these results are doubtful; see the notes after them."], "sort": "scission of one of its C–H bonds", "lengths_at_its_top_Å": {"C–H, parting": 1.54}, "reaction_energy_eV": {"r²SCAN+rVV10": -1.1, "rev-vdW-DF2": -0.89, "optB88-vdW": -1.26, "spread": "0.37 eV (34%)"}, "vibrations": "estimated", "log10_prefactor_per_second_at_250_C": 10.1, "notes_on_the_results": {"doubts": ["By r²SCAN+rVV10 at 250 °C its H could return within a second, so its rate holds only if that H is carried off.", "Its product has a MoC₁₀H₁₃O₆ with no bond to the face or the layer. Whether that would stay wasn't calculated.", "The search moved inhibitors by up to 1.9 Å across the face, and the energies include that. No barrier to those moves was calculated, so the layer may block more than this shows."]}}, "notes_on_the_results": {"doubts": ["The whole precursor binds more strongly once it has entered between the inhibitors, which is listed as a reaction.", "The bound precursor is partly or wholly an ion, with no bond to the face or the layer. Such ions repel, so this binding holds only for about one to a cell, and doesn't show that they would fill the sites. No hybrid checked that transfer of charge, which semilocal functionals tend to overstate."]}}, "Al₂O₃": {"note": "These take the layer as given, though r²SCAN+rVV10 doesn't show it to stay at 250 or 350 °C.", "cell": "1.11 nm², with 145 atoms in the slab and its layer, 1×1 k-points and a cutoff of 540 eV", "doubts": ["Some of these results are doubtful; see the notes after them."], "not_searched": ["The clean face's reaction MoO₂(acac)₂ → MoO₂(acac)* + acac* wasn't searched here.", "The clean face's reaction O–H* + MoO₂(acac)₂ → O–MoO(OH)(acac)₂* wasn't searched here."], "whole_molecule": {"held_by": "hydrogen bonding of its O to the face's H", "shortest_distances_Å": {"its O to the face's H": 2.15}, "height_of_its_Mo_above_the_undisturbed_layer's_highest_heavy_atom_Å": 1.2, "bader_charge_of_the_bound_molecule_e": -0.03, "binding_energy_eV": {"r²SCAN+rVV10": -0.78, "rev-vdW-DF2": -0.68, "optB88-vdW": -1.03, "HSE06-D3(BJ)": -0.89, "ωB97M-V": -0.86, "spread": "0.35 eV (45%)"}, "vibrations": "estimated", "desorption": {"log10_prefactor_per_second_at_250_C": 18.6, "log10_rate_constant_per_second": {"r²SCAN+rVV10": [10.5, 12.1, "at once"], "rev-vdW-DF2": [11.8, "at once", "at once"], "optB88-vdW": [7.6, 9.7, 11.1], "HSE06-D3(BJ)": [9.3, 11.1, 12.3], "ωB97M-V": [9.7, 11.4, 12.5], "spread": [4.2, null, null]}}}, "fastest_reaction_by_r²SCAN+rVV10_at_250_C": {"equation": "O–H* + MoO₂(acac)₂ → O–MoO₂(acac)* + Hacac", "doubts": ["Some of these results are doubtful; see the notes after them."], "sort": "exchange of its acac with the face's O–H", "lengths_at_its_top_Å": {"O–H, parting": 0.97, "H–O, forming": 1.84, "Mo–O, forming": 2.14}, "reaction_energy_with_the_by_product_in_the_gas_eV": {"r²SCAN+rVV10": -0.52, "rev-vdW-DF2": -0.44, "optB88-vdW": -0.66, "HSE06-D3(BJ)": -0.81, "ωB97M-V": -0.54, "spread": "0.37 eV (71%)"}, "desorption_barrier_of_the_by_product_eV": {"r²SCAN+rVV10": 0.65, "rev-vdW-DF2": 0.6, "optB88-vdW": 0.79, "HSE06-D3(BJ)": 0.59, "ωB97M-V": 0.65, "spread": "0.20 eV (31%)"}, "vibrations": "calculated and estimated", "log10_prefactor_per_second_at_250_C": 10.1, "notes_on_the_results": {"doubts": ["Its saddle wasn't followed down to the reactants and the products."]}}, "other_reactions": [{"equation": "O–[C₄H₁₂NSi]* + MoO₂(acac)₂ → O–MoO(acac)₂(O[C₄H₁₂NSi])*, where the inhibitor's group is in square brackets", "r²SCAN+rVV10": {"reaction_energy_eV": -0.55}}], "notes_on_the_results": {"doubts": ["The bound precursor comes within 2.9 Å of its periodic image, so its energy includes that contact.", "D3's coefficients for Mo switch near these structures, by a step of about 0.12 eV for each such atom, so HSE06-D3(BJ)'s values are less sure."]}}}, "precursor_on_a_layer_with_one_molecule_missing": {"Mo(110)": {"note": "These take the layer as given, though r²SCAN+rVV10 doesn't show it to stay at 150 or 250 or 350 °C.", "cell": "1.54 nm², with 140 atoms in the slab and its layer, 2×2 k-points and a cutoff of 540 eV", "not_searched": ["No further reaction was searched, since in the learned potential the precursor reacts freely with the face itself."], "whole_molecule": {"held_by": "bonding of its Mo to the face's Mo and bonding of its O to the face's Mo", "shortest_distances_Å": {"its O to the face's Mo": 2.07, "its Mo to the face's Mo": 2.47}, "height_of_its_Mo_above_the_undisturbed_layer's_highest_heavy_atom_Å": -2.2, "bader_charge_of_the_bound_molecule_e": -2.25, "binding_energy_eV": {"r²SCAN+rVV10": -5.74, "rev-vdW-DF2": -5.04, "optB88-vdW": -5.42, "spread": "0.70 eV (12%)"}, "vibrations": "estimated", "desorption": {"log10_prefactor_per_second_at_250_C": 21.2, "log10_rate_constant_per_second": {"r²SCAN+rVV10": [-46.7, -33.7, -24.9], "rev-vdW-DF2": [-38.4, -27.0, -19.3], "optB88-vdW": [-42.9, -30.6, -22.3], "spread": [8.3, 6.7, 5.6]}}}, "fastest_reaction_by_r²SCAN+rVV10_at_250_C": {"equation": "MoO₂(acac)₂ → C₁₀H₁₃MoO₆* + H*, by C–H scission", "doubts": ["Some of these results are doubtful; see the notes after them."], "sort": "scission of one of its C–H bonds", "lengths_at_its_top_Å": {"C–H, parting": 1.61}, "reaction_energy_eV": {"r²SCAN+rVV10": -5.87, "rev-vdW-DF2": -5.12, "optB88-vdW": -5.49, "spread": "0.75 eV (13%)"}, "vibrations": "estimated", "log10_prefactor_per_second_at_250_C": 12.4, "notes_on_the_results": {"doubts": ["By r²SCAN+rVV10 at 250 °C its H could return within a second, so its rate holds only if that H is carried off."]}}, "other_reactions": [{"equation": "MoO₂(acac)₂ → its products* (Mo–O parted)", "doubts": ["Some of these results are doubtful; see the notes after them."], "r²SCAN+rVV10": {"reaction_energy_eV": -5.58}, "notes_on_the_results": {"doubts": ["No barrier was found.", "At 250 °C its product mostly falls back.", "That nothing hinders its way from the gas is the learned potential's finding alone."]}}]}, "Al₂O₃": {"note": "These take the layer as given, though r²SCAN+rVV10 doesn't show it to stay at 250 or 350 °C.", "cell": "1.11 nm², with 128 atoms in the slab and its layer, 1×1 k-points and a cutoff of 540 eV", "doubts": ["Some of these results are doubtful; see the notes after them."], "not_searched": ["The clean face's reaction MoO₂(acac)₂ → MoO₂(acac)* + acac* wasn't searched here.", "The clean face's reaction O–H* + MoO₂(acac)₂ → O–MoO(OH)(acac)₂* wasn't searched here."], "whole_molecule": {"held_by": "bonding of its O to the face's Al and hydrogen bonding of its O to the face's H", "shortest_distances_Å": {"its O to the face's H": 1.94, "its O to the face's Al": 1.92}, "height_of_its_Mo_above_the_undisturbed_layer's_highest_heavy_atom_Å": -0.5, "bader_charge_of_the_bound_molecule_e": -0.01, "binding_energy_eV": {"r²SCAN+rVV10": -2.0, "rev-vdW-DF2": -1.7, "optB88-vdW": -2.18, "HSE06-D3(BJ)": -2.01, "ωB97M-V": -2.07, "spread": "0.48 eV (24%)"}, "vibrations": "estimated", "desorption": {"log10_prefactor_per_second_at_250_C": 21.0, "log10_rate_constant_per_second": {"r²SCAN+rVV10": [-1.5, 2.8, 5.7], "rev-vdW-DF2": [2.1, 5.7, 8.1], "optB88-vdW": [-3.7, 1.1, 4.2], "HSE06-D3(BJ)": [-1.6, 2.7, 5.6], "ωB97M-V": [-2.4, 2.1, 5.1], "spread": [5.8, 4.6, 3.9]}}}, "notes_on_the_results": {"doubts": ["The bound precursor comes within 2.1 Å of its periodic image, so its energy includes that contact.", "D3's coefficients for Mo switch near these structures, by a step of about 0.11 eV for each such atom, so HSE06-D3(BJ)'s values are less sure."]}}}, "run_times": {"about": "Measured hours of all the calculations that this pair draws on, most of which other records share. A card is a GPU.", "programs": ["dft", "dft", "PET-MAD-S 1.6.0", "dft-python", "simple-dftd3 1.7"], "r²SCAN+rVV10": {"core_hours": 3104.52, "card_hours": 1.32}, "rev-vdW-DF2": {"core_hours": 214.98}, "optB88-vdW": {"core_hours": 225.0}, "HSE06-D3(BJ)": {"core_hours": 81.69, "card_hours": 0.16}, "ωB97M-V": {"core_hours": 427.64, "card_hours": 0.26}, "searches, and other runs": {"core_hours": 1435.47, "card_hours": 0.53}}}